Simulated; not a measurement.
{"formula": "NiRhCuGe", "space_group": "F-43m", "property": "optical response and colour of a metal", "method": {"name": "r²SCAN", "program": "dft", "known_error": "In our tests on 21 metals, its reflectance near 633 nm missed the measured one by 4 percentage points in the median, but by 19 to 28 in copper, TiN and AuAl₂, and in an earlier test by 38 in VN."}, "notes": ["The spectrum is that of independent particles, without local fields or spin–orbit coupling. The free electrons' damping isn't calculated, but taken as 0.1 eV. The transitions between bands are smeared by 0.1 eV, and their lifetimes, which would smooth peaks and dips, are left out.", "A reflectance is a flat surface's at normal incidence, and the colour is that of its mirror reflection in daylight. They and ε are means over polarisations. The film is free-standing and has that mean ε, and the sunlight is AM1.5G. The sphere is far smaller than the wavelength, and a value for a range is a mean over photon energy.", "r²SCAN puts the filled d bands of Cu too high, so any transitions from them begin too low, in a true metal by some tenths of an eV.", "The lowest plasmon is taken as the first energy at which ε₁ rises through zero with an ε₂ under 2, or under 5 if that zero is sharp. The strongest peak of energy loss can lie far higher. Over 8 eV ε₁ often grazes zero, so the plasmon can be many eV wide, and another zero could have counted. Its energy hasn't been tested against measurement."], "structure": {"cell": {"a": 5.82}, "sites": [["Ni", "4a", 0, 0, 0], ["Rh", "4b", 0.5, 0.5, 0.5], ["Cu", "4c", 0.25, 0.25, 0.25], ["Ge", "4d", 0.75, 0.75, 0.75]], "relaxed_in": "r²SCAN", "starting_structure": "a calculated one from the Alexandria database"}, "values": {"unscreened_plasma_energy_of_free_electrons_eV": 5.68, "lowest_plasmon_eV": 16.18, "interband_onset_eV": null, "reflectance_percent": {"450 nm": 46, "550 nm": 45, "633 nm": 52, "650 nm": 54}, "permittivity_at_633_nm": {"ε1": -3.2, "ε2": 12}, "interband_ε2": {"0.5 eV": 38, "0.75 eV": 21, "1 eV": 22, "1.25 eV": 23, "1.5 eV": 18, "2 eV": 12, "3 eV": 11, "5 eV": 7.9}, "plasmonic_quality_−ε1/ε2_at_633_nm": 0.26, "colour_CIELAB": {"L*": 74, "a*": 4, "b*": 0, "C*": 4}, "sunlight_absorbed_by_an_opaque_piece_percent": 41, "daylight_through_a_10_nm_film_percent": 34, "absorption_of_a_small_sphere_in_water_um2_per_um3": {"400 to 700 nm": 20, "700 to 1350 nm": 6.5}, "mean_interband_ε2_from_800_to_2500_nm": 23}, "ground_state": {"method": "r²SCAN", "program": "dft", "energy_above_hull_meV_per_atom": 79, "magnetic_order": "none"}, "notes_on_the_results": {"notes": ["The mean ε₁ first rises through zero at 2.17 eV, but with an ε₂ of 12 that is too damped to count as a plasmon. The lowest zero that is sharp, or has little loss, is the plasmon at 16.18 eV.", "Up to 8 eV, the mean ε₂ of the transitions between bands has local peaks of 9.9 at 5.2 eV and 10 at 6.8 eV. It is already over 1 at 0.3 eV, the lowest energy that is looked at, so no onset is given. A clear window, in which it stays under 1 just above the plasmon, is looked for only where the plasmon lies under 5 eV.", "Between 0.5 and 5 eV, a small sphere of it in water absorbs with its most prominent peak at 4.20 eV, where its cross-section for each volume is 44 μm² per μm³ and ε is 1.3 + 7.1i. The sphere's plasmon needs ε₁ near −3.5 and a small ε₂."]}, "run_times": {"this_property": ["r²SCAN single point with independent-particle optics (4 atoms, 11×11×11 k-mesh, 63 bands, k·p interpolation between the k-points): 41 s on 4 vCPUs (Intel Xeon)."]}}